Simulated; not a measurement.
{"formula": "Mn3Pd12In", "space_group": "P4/mmm", "property": "orbital make-up of the electronic states", "method": {"name": "r²SCAN, with Löwdin's projections of the states", "program": "our DFT code", "known_error": "In our tests on 61 crystals, our DFT code and VASP agreed within 0.05 eV on a centre and 1 point on a share nine times in ten, but another choice of orbitals often changes a share by 10 to 60% of itself, and typically moves a centre by 0.1 eV, or by 0.3 for an early metal's d and 0.7 for a metal's p."}, "notes": ["Our DFT code projects the states on free atoms' orbitals, made orthogonal by Löwdin's method, and our own script averages over energy, so counts and shares are approximate.", "A shell's centre is the mean energy of the middle 80% of its filled states, over all its element's atoms, and its marks are the means around their 10% and 90% points. Its count includes its share of the bonds, so a formally empty shell has one too.", "Energies are from the Fermi level, and states are counted down to −12 eV, or −17 for In 5s and In 5p. A shell may have gaps between its marks, so its centre is a mean and needn't be a level. Weight in a distant band can pull a mark far out, and the centre too.", "Densities of states are of both spins, and are converged to about 5%, except beside narrow peaks and in dips. Those at the Fermi level are averaged over about 0.1 eV, so beside a steep edge they take in its tail.", "The rest of the states lies in shells that aren't named, such as most elements' outer s, or in no orbital, as between the atoms. Most metals' empty p shells aren't projected on, so their neighbours' counts and shares take in part of that weight.", "These states are calculated without spin–orbit coupling, which would split In 5p.", "The remaining notes are on the crystal's structure and ground state.", "r²SCAN can give a metal moments that are too large, or that the real one lacks, and can choose the wrong order."], "caution": "The crystal's structure or ground state is in some doubt; see the notes after the results.", "values": {"filled_shells": {"Mn 3d": {"electrons_per_atom": 5.4, "centre_eV": -2.89, "lower_mark_eV": -4.6, "upper_mark_eV": -1.0}, "Pd 4d": {"electrons_per_atom": 9.4, "centre_eV": -2.64, "lower_mark_eV": -4.6, "upper_mark_eV": -0.8}, "In 5s": {"electrons_per_atom": 1.1, "centre_eV": -5.98, "lower_mark_eV": -8.0, "upper_mark_eV": -0.7}, "In 5p": {"electrons_per_atom": 1.9, "centre_eV": -3.7, "lower_mark_eV": -5.7, "upper_mark_eV": -1.1}}, "states_at_the_fermi_level_per_eV_per_atom": 0.83, "mean_states_per_eV_per_atom_in_ranges_from_the_fermi_level": {"−1.5 to 0 eV": 1.42, "−0.3 to 0 eV": 0.94, "0 to 0.3 eV": 0.58, "0 to 1.5 eV": 0.29}, "shares_at_the_fermi_level_percent": {"Pd 4d": 76, "Mn 3d": 5, "In 5p": 2, "In 5s": 1, "the rest": 16}, "states_at_the_fermi_level_per_eV_per_atom_of_its_element": {"Mn 3d": 0.23, "Pd 4d": 0.84, "In 5s": 0.16, "In 5p": 0.22}}, "structure": {"cell": {"a": 3.923, "c": 15.729}, "sites": [["Mn", "1a", 0, 0, 0], ["Mn", "2g", 0, 0, 0.2469], ["Pd", "1c", 0.5, 0.5, 0], ["Pd", "1d", 0.5, 0.5, 0.5], ["Pd", "2h", 0.5, 0.5, 0.2458], ["Pd", "4i", 0, 0.5, 0.123], ["Pd", "4i", 0, 0.5, 0.3693], ["In", "1b", 0, 0, 0.5]], "relaxed_in": "r²SCAN", "starting_structure": "a calculated one from the Alexandria database"}, "ground_state": {"method": "r²SCAN", "program": "our DFT code", "energy_above_hull_meV_per_atom": 12, "magnetic_order": "ferromagnetic", "kind_of_order_is_decided_in_this_method": false}, "notes_on_the_results": {"notes": ["Within 1.5 eV of the Fermi level the density of states, per eV and atom and averaged over about 0.1 eV, is highest (2.09) at −1.40 eV. Within 1.5 eV of the Fermi level it is lowest (0.17) at +1.25 eV.", "The remaining notes are on the crystal's structure and ground state.", "The magnetic order is undecided, since the lowest states are too close to rank with confidence."]}, "run_times": {"this_property": ["Our DFT code, r²SCAN single point with density of states (16 atoms, 243 k-points, 1,445-point k-mesh for the density of states, spin-polarised): 80 s on 16 vCPUs (Intel Xeon)."]}}